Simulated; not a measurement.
{"series": "Ions by the loss of Cp from VCpX, in the gas", "what_changes": "the ligand X", "about": "These values are gathered from the members' own records, and the series may have further members that aren't given here. A pair of members is compared in the methods that have both. The methods disagree on it if two put it in opposite orders, each by more than any stated margin, and it's otherwise too close to tell if one is within that margin. Signs are counted likewise. A percentage is null where the mean size is within the margin. Agreement between methods doesn't show that they're right.", "quantities": [{"quantity": "the threshold at 0 K of dissociative attachment, with the electron on what is lost, in eV", "methods_and_checks": ["A threshold is the least energy that an electron has to bring for the parts at rest, with no barrier or resonance calculated, and a negative one means that the step gives out energy. Single points in PySCF, in a triple-zeta basis with diffuse functions (quadruple zeta for CCSD(T)), on ωB97X-D3(BJ) structures, with a shared spin–orbit shift and, unless the value is vertical, zero-point energy. A member may never have been made. Each ion has the lowest form that any start reached. Other isomers weren't searched for, and may lie lower. Thresholds of attachment aren't checked against measurements."], "members": [{"member": "e⁻ + VCp2 → VCp + Cp⁻ (X = Cp)", "ωB97M-V": 3.34, "PBE0-D3(BJ)": 3.23, "r²SCAN-D4": 3.29, "B2GP-PLYP-D3(BJ)": 3.3}, {"member": "e⁻ + VCpF → VF + Cp⁻ (X = F)", "ωB97M-V": 2.77, "PBE0-D3(BJ)": 2.77, "r²SCAN-D4": 2.79, "B2GP-PLYP-D3(BJ)": 2.82, "CCSD(T)": 3.05}, {"member": "e⁻ + VCp(OH) → V(OH) + Cp⁻ (X = OH, hydroxo)", "ωB97M-V": 2.8, "PBE0-D3(BJ)": 2.75, "r²SCAN-D4": 2.76, "B2GP-PLYP-D3(BJ)": 2.85, "CCSD(T)": 3.09}], "agreement": {"margin": 0.05, "all methods": {"on_each_member's_sign": {"agree": 3, "disagree": 0}, "on_each_pair's_order": {"agree": 2, "disagree": 0, "too_close_to_tell": 1}}, "PBE0-D3(BJ) against ωB97M-V": {"on_each_member's_sign": {"agree": 3, "disagree": 0}, "on_each_pair's_order": {"agree": 2, "disagree": 0, "too_close_to_tell": 1}, "mean_difference": -0.0533, "mean_absolute_difference_as_percent_of_the_mean_size": 1.8, "mean_absolute_difference_in_changes_between_members_as_percent_of_their_mean_size": 19.3}, "r²SCAN-D4 against ωB97M-V": {"on_each_member's_sign": {"agree": 3, "disagree": 0}, "on_each_pair's_order": {"agree": 2, "disagree": 0, "too_close_to_tell": 1}, "mean_difference": -0.0233, "mean_absolute_difference_as_percent_of_the_mean_size": 1.2, "mean_absolute_difference_in_changes_between_members_as_percent_of_their_mean_size": 12.3}, "B2GP-PLYP-D3(BJ) against ωB97M-V": {"on_each_member's_sign": {"agree": 3, "disagree": 0}, "on_each_pair's_order": {"agree": 2, "disagree": 0, "too_close_to_tell": 1}, "mean_difference": 0.02, "mean_absolute_difference_as_percent_of_the_mean_size": 1.6, "mean_absolute_difference_in_changes_between_members_as_percent_of_their_mean_size": 15.8}, "CCSD(T) against ωB97M-V": {"on_each_member's_sign": {"agree": 2, "disagree": 0}, "on_each_pair's_order": {"agree": 0, "disagree": 0, "too_close_to_tell": 1}, "mean_difference": 0.285, "mean_absolute_difference_as_percent_of_the_mean_size": 10.2, "mean_absolute_difference_in_changes_between_members_as_percent_of_their_mean_size": null}}}, {"quantity": "the threshold at 0 K of dissociative ionisation, in eV", "methods_and_checks": ["A threshold is the least energy that an electron has to bring for the parts at rest, with no barrier or resonance calculated, and a negative one means that the step gives out energy. Single points in PySCF, in a triple-zeta basis with diffuse functions (quadruple zeta for CCSD(T)), on ωB97X-D3(BJ) structures, with a shared spin–orbit shift and, unless the value is vertical, zero-point energy. A member may never have been made. Each ion has the lowest form that any start reached. Other isomers weren't searched for, and may lie lower. The check that follows covers only the members that are marked as within it. On 16 measured thresholds of dissociative ionisation (of halomethanes, three hydrides and three carbonyls), ωB97M-V is off by a mean of 0.25 eV (2.1%), which passes the limit of 3% that was set beforehand, as do its trends."], "members": [{"member": "e⁻ + VCp2 → VCp⁺ + Cp + 2 e⁻ (X = Cp)", "ωB97M-V": 10.66, "PBE0-D3(BJ)": 10.6, "r²SCAN-D4": 10.66, "B2GP-PLYP-D3(BJ)": 10.76}, {"member": "e⁻ + VCpF → VF⁺ + Cp + 2 e⁻ (X = F)", "note": "ωB97M-V is 0.36 eV from CCSD(T) for this value, so the main value is unsure.", "ωB97M-V": 11.87, "PBE0-D3(BJ)": 11.99, "r²SCAN-D4": 12.09, "B2GP-PLYP-D3(BJ)": 11.96, "CCSD(T)": 12.23}, {"member": "e⁻ + VCp(OH) → V(OH)⁺ + Cp + 2 e⁻ (X = OH, hydroxo)", "note": "ωB97M-V is 0.38 eV from CCSD(T) for this value, so the main value is unsure.", "ωB97M-V": 11.31, "PBE0-D3(BJ)": 11.36, "r²SCAN-D4": 11.4, "B2GP-PLYP-D3(BJ)": 11.42, "CCSD(T)": 11.69}], "agreement": {"margin": 0.05, "all methods": {"on_each_member's_sign": {"agree": 3, "disagree": 0}, "on_each_pair's_order": {"agree": 3, "disagree": 0}}, "PBE0-D3(BJ) against ωB97M-V": {"on_each_member's_sign": {"agree": 3, "disagree": 0}, "on_each_pair's_order": {"agree": 3, "disagree": 0}, "mean_difference": 0.0367, "mean_absolute_difference_as_percent_of_the_mean_size": 0.7, "mean_absolute_difference_in_changes_between_members_as_percent_of_their_mean_size": 14.9}, "r²SCAN-D4 against ωB97M-V": {"on_each_member's_sign": {"agree": 3, "disagree": 0}, "on_each_pair's_order": {"agree": 3, "disagree": 0}, "mean_difference": 0.103, "mean_absolute_difference_as_percent_of_the_mean_size": 0.9, "mean_absolute_difference_in_changes_between_members_as_percent_of_their_mean_size": 18.2}, "B2GP-PLYP-D3(BJ) against ωB97M-V": {"on_each_member's_sign": {"agree": 3, "disagree": 0}, "on_each_pair's_order": {"agree": 3, "disagree": 0}, "mean_difference": 0.1, "mean_absolute_difference_as_percent_of_the_mean_size": 0.9, "mean_absolute_difference_in_changes_between_members_as_percent_of_their_mean_size": 1.7}, "CCSD(T) against ωB97M-V": {"on_each_member's_sign": {"agree": 2, "disagree": 0}, "on_each_pair's_order": {"agree": 1, "disagree": 0}, "mean_difference": 0.37, "mean_absolute_difference_as_percent_of_the_mean_size": 3.2, "mean_absolute_difference_in_changes_between_members_as_percent_of_their_mean_size": 3.6}}}, {"quantity": "the threshold at 0 K of dissociative attachment, with the electron on what remains, in eV", "methods_and_checks": ["A threshold is the least energy that an electron has to bring for the parts at rest, with no barrier or resonance calculated, and a negative one means that the step gives out energy. Single points in PySCF, in a triple-zeta basis with diffuse functions (quadruple zeta for CCSD(T)), on ωB97X-D3(BJ) structures, with a shared spin–orbit shift and, unless the value is vertical, zero-point energy. A member may never have been made. Each ion has the lowest form that any start reached. Other isomers weren't searched for, and may lie lower. Thresholds of attachment aren't checked against measurements."], "members": [{"member": "e⁻ + VCp2 → VCp⁻ + Cp (X = Cp)", "note": "The methods disagree on the spin of VCp⁻: in CCSD(T) the quartet, at the neutral's structure, is 0.18 eV below the relaxed sextet that is given, in electronic energy. The methods disagree on the spin of VCp⁻: the quartet is lower in ωB97M-V, by up to 0.10 eV. The relaxed VCp⁻ is taken as the sextet in every method.", "ωB97M-V": 4.75, "PBE0-D3(BJ)": 4.56, "r²SCAN-D4": 4.4, "B2GP-PLYP-D3(BJ)": 4.78}, {"member": "e⁻ + VCpF → VF⁻ + Cp (X = F)", "ωB97M-V": 3.62, "PBE0-D3(BJ)": 3.75, "r²SCAN-D4": 3.8, "B2GP-PLYP-D3(BJ)": 3.76, "CCSD(T)": 3.82}, {"member": "e⁻ + VCp(OH) → V(OH)⁻ + Cp (X = OH, hydroxo)", "ωB97M-V": 3.83, "PBE0-D3(BJ)": 3.91, "r²SCAN-D4": 3.94, "B2GP-PLYP-D3(BJ)": 3.98, "CCSD(T)": 4.05}], "agreement": {"margin": 0.05, "all methods": {"on_each_member's_sign": {"agree": 3, "disagree": 0}, "on_each_pair's_order": {"agree": 3, "disagree": 0}}, "PBE0-D3(BJ) against ωB97M-V": {"on_each_member's_sign": {"agree": 3, "disagree": 0}, "on_each_pair's_order": {"agree": 3, "disagree": 0}, "mean_difference": 0.00667, "mean_absolute_difference_as_percent_of_the_mean_size": 3.3, "mean_absolute_difference_in_changes_between_members_as_percent_of_their_mean_size": 28.3}, "r²SCAN-D4 against ωB97M-V": {"on_each_member's_sign": {"agree": 3, "disagree": 0}, "on_each_pair's_order": {"agree": 3, "disagree": 0}, "mean_difference": -0.02, "mean_absolute_difference_as_percent_of_the_mean_size": 5.2, "mean_absolute_difference_in_changes_between_members_as_percent_of_their_mean_size": 46.9}, "B2GP-PLYP-D3(BJ) against ωB97M-V": {"on_each_member's_sign": {"agree": 3, "disagree": 0}, "on_each_pair's_order": {"agree": 3, "disagree": 0}, "mean_difference": 0.107, "mean_absolute_difference_as_percent_of_the_mean_size": 2.6, "mean_absolute_difference_in_changes_between_members_as_percent_of_their_mean_size": 10.6}, "CCSD(T) against ωB97M-V": {"on_each_member's_sign": {"agree": 2, "disagree": 0}, "on_each_pair's_order": {"agree": 1, "disagree": 0}, "mean_difference": 0.21, "mean_absolute_difference_as_percent_of_the_mean_size": 5.6, "mean_absolute_difference_in_changes_between_members_as_percent_of_their_mean_size": 9.5}}}]}